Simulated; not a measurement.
{"formula": "NiPd9Pt2", "space_group": "P4/mmm", "property": "band gap", "method": {"name": "HSE06, without phonons or spin–orbit coupling", "program": "dft", "known_error": "In our tests HSE06 closed several narrow gaps, of up to 0.3 eV, and an optical one of 0.75 eV. A zero can also be false where the real crystal has a lower symmetry."}, "notes": ["The remaining notes are on the crystal's structure and ground state.", "r²SCAN can give a metal moments that are too large, or that the real one lacks, and can choose the wrong order."], "values": {"band_gap_eV": 0.0}, "structure": {"cell": {"a": 3.882, "c": 11.701}, "sites": [["Ni", "1a", 0, 0, 0], ["Pd", "1c", 0.5, 0.5, 0], ["Pd", "2e", 0, 0.5, 0.5], ["Pd", "2h", 0.5, 0.5, 0.329], ["Pd", "4i", 0, 0.5, 0.1596], ["Pt", "2g", 0, 0, 0.3312]], "relaxed_in": "r²SCAN", "starting_structure": "a calculated one from the Alexandria database"}, "ground_state": {"method": "r²SCAN", "program": "dft", "energy_above_hull_meV_per_atom": 34, "band_gap_eV": 0.0, "band_gap_with_spin_orbit_eV": 0.0, "magnetic_order": "ferromagnetic"}, "notes_on_the_results": {"notes": ["Neither spin has a gap at the Fermi level in HSE06."]}, "run_times": {"this_property": ["HSE06 single point with band energies (12 atoms, 147 k-points, bands at 14 k-points, spin-polarised): 12 min on 16 vCPUs (AMD EPYC).", "HSE06 single point (12 atoms, 147 k-points, spin-polarised): 3.4 min on 16 vCPUs (AMD EPYC).", "Together these used 4.1 vCPU-hours."]}}